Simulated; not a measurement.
{"formula": "CrMn4Rh10Ga5", "space_group": "R-3m", "property": "electric field gradients and quadrupole couplings", "method": {"name": "r²SCAN", "program": "dft", "known_error": "In our tests on 74 crystals, none a known magnet or with a U, 83 quadrupole couplings lay typically 10% from the measured ones, but small ones can be far off, and in four salts with nearly degenerate d orbitals Fe's Mössbauer splittings were mostly 1.6 to 3 times too large."}, "notes": ["The gradients are for atoms at rest. Vzz is the tensor's principal value of largest size. A coupling is the size of eQVzz/h, for the isotope's tabulated quadrupole moment Q (Stone, IAEA, INDC(NDS)-0833, 2021). A site's number counts its element's sites in the structure's order.", "The gradients are those of the magnetic state, whose order, uneven filling of the orbitals or slight distortion can give a site a gradient or an asymmetry that the structure's symmetry forbids. Where it makes a site's atoms differ, the largest is given. An NQR line leaves out the hyperfine field of that order, which would split it.", "The remaining notes are on the crystal's structure and ground state.", "r²SCAN can give a metal moments that are too large, or that the real one lacks, and can choose the wrong order."], "caution": "Some of these results are doubtful; see the notes after them.", "values": {"sites": {"Cr": {"Vzz_1e21_V_per_m2": -0.51, "asymmetry": 0.0, "isotope": "53Cr", "quadrupole_coupling_size_MHz": 1.86, "highest_NQR_line_MHz": 0.929}, "Mn1": {"Vzz_1e21_V_per_m2": -0.17, "asymmetry": 0.0, "isotope": "55Mn", "quadrupole_coupling_size_MHz": 1.37, "highest_NQR_line_MHz": 0.412}, "Mn2": {"Vzz_1e21_V_per_m2": -0.05, "asymmetry": 0.0, "isotope": "55Mn", "quadrupole_coupling_size_MHz": 0.407, "highest_NQR_line_MHz": 0.122}, "Rh1": {"Vzz_1e21_V_per_m2": 2.55, "asymmetry": 0.0}, "Rh2": {"Vzz_1e21_V_per_m2": 0.97, "asymmetry": 0.0}, "Rh3": {"Vzz_1e21_V_per_m2": 0.33, "asymmetry": 0.0}, "Rh4": {"Vzz_1e21_V_per_m2": -2.82, "asymmetry": 0.0}, "Rh5": {"Vzz_1e21_V_per_m2": -0.5, "asymmetry": 0.0}, "Ga1": {"Vzz_1e21_V_per_m2": 0.32, "asymmetry": 0.0, "Vzz_axis": "along c (towards a neighbouring Rh)", "isotope": "69Ga", "quadrupole_coupling_size_MHz": 1.34, "highest_NQR_line_MHz": 0.668}, "Ga2": {"Vzz_1e21_V_per_m2": 0.91, "asymmetry": 0.0, "Vzz_axis": "along c (towards a neighbouring Rh)", "isotope": "69Ga", "quadrupole_coupling_size_MHz": 3.78, "highest_NQR_line_MHz": 1.89}, "Ga3": {"Vzz_1e21_V_per_m2": -0.55, "asymmetry": 0.0, "Vzz_axis": "along c (towards a neighbouring Rh)", "isotope": "69Ga", "quadrupole_coupling_size_MHz": 2.29, "highest_NQR_line_MHz": 1.15}}}, "structure": {"cell": {"a": 4.258, "c": 52.195}, "sites": [["Cr", "3a", 0, 0, 0], ["Mn", "6c", 0, 0, 0.2003], ["Mn", "6c", 0, 0, 0.4], ["Rh", "6c", 0, 0, 0.0491], ["Rh", "6c", 0, 0, 0.1504], ["Rh", "6c", 0, 0, 0.2502], ["Rh", "6c", 0, 0, 0.3493], ["Rh", "6c", 0, 0, 0.45], ["Ga", "3b", 0, 0, 0.5], ["Ga", "6c", 0, 0, 0.1], ["Ga", "6c", 0, 0, 0.2997]], "relaxed_in": "r²SCAN", "starting_structure": "a guess, made by putting other elements into another crystal's structure, and relaxing or resizing it with learned potentials"}, "ground_state": {"method": "r²SCAN", "program": "dft", "energy_above_hull_meV_per_atom": 0, "magnetic_order": "antiferromagnetic", "kind_of_order_is_decided_in_this_method": false}, "notes_on_the_results": {"notes": ["At Ga1, a coarser mesh of k-points changes the gradient by 6%.", "By Löwdin's projections, Ga1's p orbital along the axis of Vzz holds 0.83 electrons, and the two across it 0.83 each on average; Ga2's p orbital along the axis of Vzz holds 0.82 electrons, and the two across it 0.83 each on average; Ga3's p orbital along the axis of Vzz holds 0.82 electrons, and the two across it 0.82 each on average. These counts move charge from anions to cations, so they compare only between sites with like neighbours, and to about 0.03 electron. In our tests an imbalance of under 0.2 electron followed the gradient poorly.", "At Cr, Mn1, Mn2, Rh1, Rh2, Rh3, Rh4 and Rh5, a coarser mesh of k-points may change the gradient by up to a quarter, or by 0.04 × 10²¹ V/m² where it is small.", "The remaining notes are on the crystal's structure and ground state.", "The magnetic order is undecided, since the lowest states are too close to rank with confidence."]}, "run_times": {"this_property": ["r²SCAN single point with electric field gradients, 2 runs (40 atoms, spin-polarised): 59 s (100 k-points) and 2.2 min (256 k-points) on 16 vCPUs.", "r²SCAN single point (40 atoms, 512 k-points, spin-polarised): 4.5 min on 16 vCPUs (AMD EPYC).", "Together these used 2.0 vCPU-hours."]}}